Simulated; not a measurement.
{"formula": "CuTaO3", "space_group": "Pnma", "property": "Seebeck coefficient against doping and temperature", "of": {"carriers": "holes"}, "method": {"name": "Boltzmann equation at a constant relaxation time, on r²SCAN's bands with spin–orbit coupling", "program": "The DFT code and BoltzTraP2 26.3.1", "known_error": "In our tests on 18 doped crystals with gaps under 1 eV in r²SCAN, it missed 76 measured coefficients by 24 μV/K in the median, and nine in ten by under 100."}, "notes": ["BoltzTraP2 interpolated the bands from 308 k-points that symmetry leaves distinct, and misses further points near the edges by about 1 meV.", "Each mass is that of one parabolic band with as many holes and the same conductivity or Seebeck coefficient. Those are of the holes alone, and count the undoped crystal's own among them.", "The values without an axis are for grains of all orientations side by side.", "While one sign of carrier conducts, the coefficient depends on how the relaxation time changes with energy, and not on its length. The second set of values has scattering in proportion to the density of states, which in doped crystals missed measurements by more, nearly always falling short, and sometimes had the wrong sign.", "Doping only moves the Fermi level in the static crystal's bands, which is crude at 10²¹ per cm³. Phonon drag and polarons are left out, and whether the crystal can be so doped or so heated isn't calculated.", "The remaining notes are on the crystal's structure and ground state.", "r²SCAN binds monovalent Cu in oxides too weakly against divalent Cu and the metal, by about 0.1 eV for each Cu atom in our test against measurement. So it makes Cu₂O unstable against CuO and Cu, though the real one is stable.", "r²SCAN puts Cu's and Ag's filled d levels too high, so such a compound's gap is typically 0.8 to 1.5 eV too narrow, and can close.", "With spin–orbit coupling a gap in r²SCAN is usually too narrow, so it needn't be nearer the real one than the gap without."], "caution": "Some of these results are doubtful; see the notes after them.", "structure": {"cell": {"a": 5.602, "b": 7.701, "c": 5.2}, "sites": [["Cu", "4c", 0.07, 0.25, 0.4795], ["Ta", "4a", 0, 0, 0], ["O", "4c", 0.0209, 0.25, 0.1073], ["O", "8d", 0.2028, 0.0545, 0.6965]], "relaxed_in": "r²SCAN", "starting_structure": "a calculated one from the Open Quantum Materials Database"}, "values": {"net_doping_per_cm3": [1e+18, 1e+19, 1e+20, 1e+21], "seebeck_coefficient_microvolt_per_K": {"300 K": [793, 595, 397, 203], "600 K": [328, 647, 456, 258], "900 K": [-545, -409, 407, 285]}, "seebeck_coefficient_with_scattering_by_density_of_states_microvolt_per_K": {"300 K": [731, 533, 336, 152], "600 K": [-641, 522, 424, 231], "900 K": [-524, -563, -8, 262]}, "seebeck_coefficient_by_axis_microvolt_per_K": {"a": {"300 K": [801, 603, 405, 209], "600 K": [142, 636, 449, 250], "900 K": [-572, -499, 355, 273]}, "b": {"300 K": [800, 602, 404, 208], "600 K": [493, 661, 467, 270], "900 K": [-503, -286, 448, 299]}, "c": {"300 K": [777, 578, 381, 191], "600 K": [296, 634, 444, 246], "900 K": [-551, -432, 386, 271]}}, "conductivity_over_relaxation_time_1e18_per_ohm_m_s": {"300 K": [0.0035, 0.035, 0.35, 3.3], "600 K": [0.0033, 0.023, 0.23, 2.2], "900 K": [0.18, 0.1, 0.18, 1.6]}, "conductivity_over_relaxation_time_by_axis_1e18_per_ohm_m_s": {"a": {"300 K": [0.0028, 0.028, 0.28, 2.7], "600 K": [0.0031, 0.019, 0.18, 1.8], "900 K": [0.22, 0.12, 0.14, 1.2]}, "b": {"300 K": [0.0045, 0.045, 0.45, 4.3], "600 K": [0.004, 0.031, 0.31, 3.0], "900 K": [0.16, 0.1, 0.25, 2.4]}, "c": {"300 K": [0.0033, 0.033, 0.33, 2.9], "600 K": [0.0029, 0.02, 0.2, 1.8], "900 K": [0.16, 0.091, 0.14, 1.3]}}, "undoped_seebeck_coefficient_microvolt_per_K": {"600 K": -749, "900 K": -549}, "undoped_seebeck_coefficient_with_scattering_by_density_of_states_microvolt_per_K": {"600 K": -724, "900 K": -518}, "undoped_seebeck_coefficient_by_axis_microvolt_per_K": {"a": {"600 K": -782, "900 K": -572}, "b": {"600 K": -700, "900 K": -514}, "c": {"600 K": -751, "900 K": -554}}, "undoped_conductivity_over_relaxation_time_1e18_per_ohm_m_s": {"600 K": 0.0062, "900 K": 0.2}, "undoped_conductivity_over_relaxation_time_by_axis_1e18_per_ohm_m_s": {"a": {"600 K": 0.0076, "900 K": 0.24}, "b": {"600 K": 0.0053, "900 K": 0.18}, "c": {"600 K": 0.0056, "900 K": 0.17}}, "undoped_carriers_of_each_sign_per_cm3": {"600 K": 1.6e+17, "900 K": 5.5e+18}, "fermi_level_below_the_valence_band_top_eV": {"300 K": [-0.18, -0.12, -0.06, 0.01], "600 K": [-0.42, -0.3, -0.18, -0.05], "900 K": [-0.53, -0.48, -0.31, -0.13]}, "conductivity_mass_in_electron_masses": {"300 K": [8.0, 8.0, 8.0, 8.5], "600 K": [12, 12, 12, 13], "900 K": [17, 17, 17, 17]}, "seebeck_mass_in_electron_masses": {"300 K": [10, 10, 10, 9.9], "600 K": [8.1, 8.1, 8.1, 7.8], "900 K": [6.7, 6.7, 6.7, 6.5]}, "highest_power_factor_over_relaxation_time_1e10_W_per_m_K2_s": {"300 K": 14, "600 K": 15, "900 K": 13}, "doping_at_that_power_factor_per_cm3": {"300 K": 1e+21, "600 K": 1e+21, "900 K": 1e+21}, "seebeck_coefficient_at_that_power_factor_microvolt_per_K": {"300 K": 203, "600 K": 258, "900 K": 285}, "gap_of_these_bands_eV": 0.86}, "ground_state": {"method": "r²SCAN", "program": "dft", "energy_above_hull_meV_per_atom": 102, "magnetic_order": "none"}, "notes_on_the_results": {"notes": ["The undoped crystal's own electrons and holes change the coefficient by 10 μV/K or more up to 10¹⁸ per cm³ at 600 K and up to 10²⁰ at 900 K, and the second set's often at heavier doping and lower temperature too. Those values, of which some even have their sign reversed, hang on the gap, and on giving electrons and holes the same relaxation time. r²SCAN usually makes a gap too narrow. HSE06 gives these bands a gap of 2.03 eV.", "The holes are so heavy that they may hop rather than move in bands, which the calculation assumes.", "The bands have a gap of 0.86 eV, against a gap of 0.97 eV without spin–orbit coupling.", "Within 0.3 eV of their top, the valence bands have maxima at the zone-boundary point k = (0.5, 0, 0) (one valley, shared by 2 bands), at the zone-boundary point k = (0.5, 0, 0.5) (one valley, 0.04 eV lower) and at the zone-boundary point k = (0.5, 0.5, 0) (one valley, shared by 2 bands, 0.14 eV lower). Here k is in the reciprocal axes of the conventional cell. Valleys with a barrier of under 15 meV between them count as one.", "The undoped values hang on the gap, and the coefficient above all on the assumption that electrons and holes have the same relaxation time. At 300 K the gap is too wide for the sums to give them.", "The highest power factor is sought among the dopings of 10¹⁷ to 10²¹ per cm³ that give the coefficient the carriers' own sign, and leave the Fermi level within 0.5 eV of the gap. At 300, 600 and 900 K it is still rising at one of those limits.", "The remaining notes are on the crystal's structure and ground state.", "Another structure of this formula, one from the Materials Project in space group C2/m, lies 60 meV per atom below the crystal."]}, "run_times": {"this_property": ["r²SCAN+SOC single point with band energies, 3 runs (20 atoms, 90 k-points): from 21 s (bands at 42 k-points) to 51 s (bands at 154 k-points) on 16 vCPUs (AMD EPYC), summing to 1.9 min.", "BoltzTraP2, band interpolation and Boltzmann transport (20 atoms, 25 bands, 308 irreducible k-points): 9 s on 4 vCPUs (AMD EPYC).", "BoltzTraP2, band interpolation and search for valleys (20 atoms, 25 bands, 308 irreducible k-points): 3 s on 4 vCPUs (AMD EPYC).", "Together these used 31 vCPU-minutes."]}}